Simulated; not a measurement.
{"material": "amorphous Y₀.₇Hf₀.₃O₁.₆₅ on InGaAs₂", "family": "amorphous insulators on silicon, germanium and other cubic channels", "design": {"channel": "InGaAs2", "host": "Y", "guest": "Hf", "share": 0.3, "nitrogen": 0}, "what": "one periodic stack of amorphous Y₀.₇Hf₀.₃O₁.₆₅ and InGaAs₂(001), with two interfaces", "formula": "Ga24Hf15In24Y36As40O96", "method": "A stack is periodic, with two abrupt interfaces on InGaAs₂(001), and has no native oxide, interlayer, hydrogen or fixed charge. Both of the channel's faces end in Ga and In. The insulator has just enough extra anions to take the electrons of the faces' cut bonds. The channel is an unstrained, ordered cell of eight atoms, and not a random alloy. The insulator was melted and quenched between the faces by the learned potential PET-MAD, with every mass set to 25 u, under restraints that keep the channel whole, its back bonds free of anions, the anions apart and the film unpolarised. Then r²SCAN relaxed it for up to about eight steps at one k-point, with the channel's inner planes held, and lined up the two sides by the potentials at their atoms. The insulator's edges are medians over 6 cells of the glass alone, which PET-MAD quenched and r²SCAN relaxed. They are from PBE0 with 1/ε∞ of exact exchange, in one snapshot of PET-MAD's zero-point and 300 K vibrations. The channel's edges are HSE06's at r²SCAN's lattice, with the valence edge raised as spin–orbit coupling raises r²SCAN's. The code is our DFT code, but for the channel's lattice and spin–orbit shift and the glass's ε∞, which are VASP's.", "check_against_measurements": {"summary": "This method failed its check, against internal photoemission from one group on 12 channels and photoemission from seven groups on silicon. Between channels, a change in the insulator's conduction edge over the channel's valence edge was 0.68 eV off (root mean square), where 0.5 was allowed and predicting no change gives 0.70. A change of insulator was 0.69 eV off for electrons, against 0.64, and 0.87 for holes, against 0.92. Without silica, both were about twice as far off as predicting no change. Against internal photoemission, the conduction edges of insulators other than silica lay 0.5 eV too low on silicon, on average, and 0.5 eV too high on germanium. Barriers for holes were 0.7 eV too high on average, and Al₂O₃'s and HfO₂'s on silicon 0.9 to 2.3 eV too high. Nine of the alloy channels weren't compared, SiGe among them. The channel's gap, which the barrier for electrons subtracts, is unchecked, as are the density, the permittivity and the bonds.", "properties": {}}, "caveats": ["The potential feels no long-range field, and it sets where the ions near the interface end up, and so the interface's dipole. Melting eight pairs again in r²SCAN moved their mean barriers by up to 0.7 eV, and the standard errors leave that out.", "A stack has a gap if r²SCAN gives it over 0.3 eV at its one k-point. The others are averaged in, and the mean is unsound if they are the majority.", "By our own rule, a cell is partly crystallised if its cations' strongest Bragg peak is over half a perfect crystal's. Glassy ones have 0.15 to 0.4 of it, and some lie between.", "The hybrid's gaps of these glasses can miss those of real films by about 2 eV either way. Silica's is 9.9 eV against a measured 8.9 (Afanas'ev and Stesmans, 2000)."], "this_stack": {"electron_barrier_ev": 2.549, "hole_barrier_ev": 2.822, "r2scan_gap_at_one_k_point_ev": 1.404}, "mean_of_all_stacks": {"electron_barrier_ev": 2.789, "hole_barrier_ev": 2.582, "percent_with_a_gap": 100.0}, "partly_crystallised": false, "strongest_bragg_peak_of_the_cations": 0.249, "mean_atom_of_the_channel_faces": {"bonds_to_insulator_anions": 2.312, "bonds_to_insulator_cations": 0.062, "bonds_along_the_face": 0.0, "share_with_under_four_bonds": 0.0}, "largest_force_left_ev_angstrom": 0.032, "quench_ps": 13.8, "structure_from_learned_potential": {"lattice_angstrom": [[11.782, 0.0, 0.0], [0.0, 11.782, 0.0], [0.0, 0.0, 32.081]], "sites_fractional": [["Ga", 0.0116, 0.0274, 0.455], ["In", 0.233, 0.2214, 0.4666], ["Ga", 0.005, 0.5295, 0.4591], ["In", 0.2905, 0.785, 0.471], ["Ga", 0.4997, 0.0027, 0.4509], ["In", 0.8107, 0.2968, 0.4684], ["Ga", 0.5107, 0.5161, 0.4574], ["In", 0.7161, 0.742, 0.4661], ["As", 0.1228, 0.381, 0.4202], ["As", 0.3826, 0.1376, 0.4117], ["As", 0.1234, 0.8746, 0.4183], ["As", 0.3849, 0.6396, 0.4156], ["As", 0.6251, 0.3727, 0.417], ["As", 0.8885, 0.1471, 0.412], ["As", 0.6165, 0.8719, 0.4102], ["As", 0.88, 0.6443, 0.4136], ["Ga", 0.0097, 0.2614, 0.3671], ["In", 0.2497, 0.9999, 0.3682], ["Ga", 0.0029, 0.7565, 0.3681], ["In", 0.2546, 0.5039, 0.3699], ["Ga", 0.5053, 0.2581, 0.3671], ["In", 0.7551, 0.0057, 0.3676], ["Ga", 0.4998, 0.7498, 0.3656], ["In", 0.7541, 0.5049, 0.3688], ["As", 0.1151, 0.125, 0.3213], ["As", 0.385, 0.375, 0.3213], ["As", 0.1151, 0.625, 0.3213], ["As", 0.385, 0.875, 0.3213], ["As", 0.6151, 0.125, 0.3213], ["As", 0.885, 0.375, 0.3213], ["As", 0.6151, 0.625, 0.3213], ["As", 0.885, 0.875, 0.3213], ["Ga", 0.0, 0.0, 0.2754], ["In", 0.25, 0.25, 0.2754], ["Ga", 0.0, 0.5, 0.2754], ["In", 0.25, 0.75, 0.2754], ["Ga", 0.5, 0.0, 0.2754], ["In", 0.75, 0.25, 0.2754], ["Ga", 0.5, 0.5, 0.2754], ["In", 0.75, 0.75, 0.2754], ["As", 0.1151, 0.375, 0.2295], ["As", 0.385, 0.125, 0.2295], ["As", 0.1151, 0.875, 0.2295], ["As", 0.385, 0.625, 0.2295], ["As", 0.6151, 0.375, 0.2295], ["As", 0.885, 0.125, 0.2295], ["As", 0.6151, 0.875, 0.2295], ["As", 0.885, 0.625, 0.2295], ["Ga", 0.0, 0.25, 0.1836], ["In", 0.25, 0.0, 0.1836], ["Ga", 0.0, 0.75, 0.1836], ["In", 0.25, 0.5, 0.1836], ["Ga", 0.5, 0.25, 0.1836], ["In", 0.75, 0.0, 0.1836], ["Ga", 0.5, 0.75, 0.1836], ["In", 0.75, 0.5, 0.1836], ["As", 0.1151, 0.125, 0.1377], ["As", 0.385, 0.375, 0.1377], ["As", 0.1151, 0.625, 0.1377], ["As", 0.385, 0.875, 0.1377], ["As", 0.6151, 0.125, 0.1377], ["As", 0.885, 0.375, 0.1377], ["As", 0.6151, 0.625, 0.1377], ["As", 0.885, 0.875, 0.1377], ["Ga", 0.0008, 0.9939, 0.0912], ["In", 0.2565, 0.2414, 0.0934], ["Ga", 0.0067, 0.4896, 0.0907], ["In", 0.2644, 0.7302, 0.0915], ["Ga", 0.5125, 0.9896, 0.0948], ["In", 0.7653, 0.2372, 0.0896], ["Ga", 0.5118, 0.4964, 0.0917], ["In", 0.7506, 0.7488, 0.088], ["As", 0.1263, 0.3537, 0.0431], ["As", 0.3898, 0.1052, 0.0522], ["As", 0.1141, 0.8539, 0.0531], ["As", 0.3987, 0.604, 0.0419], ["As", 0.6311, 0.3689, 0.0449], ["As", 0.8906, 0.1084, 0.0364], ["As", 0.6231, 0.8892, 0.0419], ["As", 0.888, 0.6045, 0.0424], ["Ga", 0.0552, 0.1933, 0.999], ["In", 0.2627, 0.9628, 0.0112], ["Ga", 0.0436, 0.7009, 0.007], ["In", 0.2816, 0.4471, 0.9964], ["Ga", 0.506, 0.2327, 0.0114], ["In", 0.7403, 0.031, 0.9779], ["Ga", 0.4771, 0.7732, 0.0058], ["In", 0.7667, 0.4737, 0.9912], ["Y", 0.4782, 0.7049, 0.8302], ["O", 0.1223, 0.9075, 0.7742], ["O", 0.6015, 0.7933, 0.8753], ["Y", 0.5157, 0.9243, 0.7134], ["Y", 0.1578, 0.3607, 0.7326], ["Y", 0.3232, 0.3148, 0.5736], ["O", 0.9981, 0.523, 0.8753], ["Y", 0.7208, 0.4929, 0.7879], ["Hf", 0.6954, 0.7836, 0.7636], ["O", 0.7023, 0.342, 0.5198], ["Y", 0.4641, 0.0111, 0.8128], ["Y", 0.1234, 0.5956, 0.8233], ["O", 0.8309, 0.6959, 0.5143], ["O", 0.1329, 0.9485, 0.8942], ["Y", 0.9812, 0.14, 0.822], ["O", 0.5248, 0.27, 0.5713], ["Y", 0.5354, 0.2669, 0.5052], ["O", 0.1723, 0.6148, 1.0], ["Hf", 0.7984, 0.2642, 0.8962], ["O", 0.4786, 0.5149, 0.8417], ["Y", 0.0679, 0.8868, 0.6236], ["O", 0.4651, 0.9526, 0.574], ["Hf", 0.9446, 0.8768, 0.789], ["Y", 0.2645, 0.7775, 0.734], ["O", 0.1827, 0.846, 0.5238], ["Y", 0.4724, 0.577, 0.5518], ["Hf", 0.8284, 0.3736, 0.6979], ["O", 0.3574, 0.9402, 0.753], ["O", 0.3466, 0.6794, 0.5207], ["O", 0.6884, 0.9335, 0.6331], ["O", 0.3992, 0.323, 0.8809], ["Y", 0.5566, 0.3475, 0.8397], ["Y", 0.8146, 0.0745, 0.6163], ["O", 0.389, 0.8688, 0.8508], ["O", 0.3413, 0.0638, 0.9211], ["Hf", 0.694, 0.746, 0.9226], ["O", 0.6091, 0.6062, 0.4913], ["O", 0.1201, 0.1755, 0.6511], ["Hf", 0.2664, 0.0931, 0.6571], ["Y", 0.5302, 0.1087, 0.6107], ["O", 0.7697, 0.8969, 0.8042], ["O", 0.4103, 0.3078, 0.9742], ["O", 0.7713, 0.8938, 0.9326], ["O", 0.2368, 0.7279, 0.6154], ["O", 0.8688, 0.1661, 0.5122], ["O", 0.7755, 0.7046, 0.6192], ["Hf", 0.2263, 0.568, 0.6443], ["O", 0.8472, 0.3923, 0.9351], ["O", 0.1743, 0.6459, 0.6974], ["Y", 0.2117, 0.8649, 0.8359], ["O", 0.4462, 0.4335, 0.5027], ["O", 0.5213, 0.7182, 0.6015], ["O", 0.4034, 0.7796, 0.69], ["O", 0.0777, 0.6275, 0.4957], ["Y", 0.7411, 0.9859, 0.8671], ["O", 0.543, 0.846, 0.7803], ["Y", 0.6335, 0.8554, 0.5753], ["Y", 0.2271, 0.6898, 0.9407], ["O", 0.557, 0.7732, 0.9569], ["Hf", 0.1757, 0.0923, 0.9184], ["O", 0.9064, 0.2394, 0.5968], ["Y", 0.4546, 0.891, 0.9122], ["Y", 0.3012, 0.9951, 0.5401], ["O", 0.7274, 0.5811, 0.941], ["O", 0.8765, 0.7641, 0.7453], ["O", 0.276, 0.0625, 0.815], ["O", 0.3316, 0.5064, 0.5932], ["O", 0.6016, 0.3671, 0.7719], ["O", 0.098, 0.5412, 0.6058], ["Hf", 0.0065, 0.1656, 0.5503], ["O", 0.2174, 0.442, 0.8496], ["O", 0.5555, 0.0294, 0.8787], ["O", 0.4595, 0.2049, 0.8123], ["O", 0.9002, 0.9458, 0.4849], ["O", 0.9253, 0.9842, 0.6612], ["O", 0.9883, 0.0168, 0.5769], ["Y", 0.7076, 0.343, 0.5952], ["O", 0.9729, 0.7416, 0.6614], ["O", 0.8045, 0.1121, 0.9191], ["O", 0.1482, 0.0686, 0.981], ["O", 0.9353, 0.5054, 0.6648], ["O", 0.2405, 0.4818, 0.9336], ["O", 0.3136, 0.3406, 0.7672], ["Hf", 0.8383, 0.5323, 0.8921], ["O", 0.5679, 0.0877, 0.7542], ["O", 0.9204, 0.0391, 0.7614], ["O", 0.7018, 0.0449, 0.5621], ["O", 0.0836, 0.5097, 0.7635], ["Hf", 0.351, 0.4903, 0.884], ["O", 0.5906, 0.1353, 0.9749], ["O", 0.1061, 0.1837, 0.7649], ["O", 0.8446, 0.4879, 0.741], ["O", 0.6826, 0.1921, 0.6335], ["Y", 0.9869, 0.6163, 0.7177], ["O", 0.0391, 0.753, 0.9531], ["Y", 0.7682, 0.5272, 0.5277], ["O", 0.0711, 0.2366, 0.9443], ["O", 0.7737, 0.1335, 0.8219], ["Y", 0.469, 0.2526, 0.7466], ["O", 0.9456, 0.9659, 0.8462], ["Y", 0.9993, 0.1165, 0.7025], ["Y", 0.9861, 0.7937, 0.5116], ["Hf", 0.2239, 0.0473, 0.7543], ["Hf", 0.9315, 0.6205, 0.614], ["O", 0.6096, 0.0984, 0.4783], ["Y", 0.0825, 0.3656, 0.8968], ["Y", 0.9928, 0.8075, 0.8918], ["O", 0.8638, 0.4883, 0.5835], ["O", 0.6643, 0.7243, 0.703], ["Y", 0.8055, 0.8351, 0.6747], ["O", 0.1327, 0.2775, 0.5675], ["Y", 0.2844, 0.2568, 0.8269], ["O", 0.2785, 0.7064, 0.7976], ["O", 0.3466, 0.8367, 0.9737], ["O", 0.6321, 0.2733, 0.8938], ["O", 0.1621, 0.9855, 0.6964], ["O", 0.7055, 0.431, 0.6603], ["Y", 0.4828, 0.1888, 0.9215], ["O", 0.013, 0.7468, 0.5772], ["O", 0.2003, 0.412, 0.6678], ["Y", 0.6382, 0.6084, 0.6432], ["O", 0.1054, 0.1094, 0.4943], ["O", 0.3402, 0.1892, 0.5194], ["O", 0.9353, 0.2837, 0.8606], ["O", 0.6284, 0.513, 0.5814], ["O", 0.013, 0.7498, 0.8208], ["O", 0.3884, 0.9349, 0.4832], ["O", 0.2377, 0.9699, 0.6095], ["O", 0.1447, 0.1988, 0.8681], ["O", 0.1583, 0.7209, 0.8787], ["O", 0.8313, 0.7003, 0.884], ["O", 0.6813, 0.8743, 0.5095], ["O", 0.3575, 0.194, 0.6196], ["O", 0.8968, 0.4418, 0.4857], ["O", 0.7927, 0.2129, 0.7238], ["Y", 0.3833, 0.838, 0.6258], ["Hf", 0.744, 0.0834, 0.7603], ["Y", 0.0488, 0.348, 0.6279], ["O", 0.3802, 0.6557, 0.8975], ["Y", 0.1867, 0.6589, 0.5529], ["O", 0.3154, 0.1545, 0.7153], ["O", 0.9855, 0.3045, 0.6937], ["O", 0.4346, 0.0054, 0.6597], ["Hf", 0.7506, 0.0293, 0.5047], ["O", 0.649, 0.6515, 0.7975], ["O", 0.7485, 0.4399, 0.8524], ["O", 0.7137, 0.9395, 0.7249]]}, "structure_after_r2scan": {"lattice_angstrom": [[11.782, 0.0, 0.0], [0.0, 11.782, 0.0], [0.0, 0.0, 32.081]], "sites_fractional": [["Ga", 0.0006, 0.0283, 0.4561], ["In", 0.2191, 0.2219, 0.4662], ["Ga", 0.9913, 0.5312, 0.4596], ["In", 0.2761, 0.7883, 0.4705], ["Ga", 0.4862, 0.0051, 0.4509], ["In", 0.7952, 0.2976, 0.4682], ["Ga", 0.5001, 0.5172, 0.457], ["In", 0.7016, 0.7448, 0.4667], ["As", 0.1134, 0.3821, 0.4206], ["As", 0.3735, 0.1423, 0.4115], ["As", 0.1151, 0.8772, 0.4179], ["As", 0.3775, 0.6422, 0.4154], ["As", 0.6183, 0.3754, 0.4167], ["As", 0.8825, 0.1496, 0.412], ["As", 0.6069, 0.8745, 0.4105], ["As", 0.873, 0.6492, 0.4134], ["Ga", 0.0073, 0.2599, 0.3671], ["In", 0.2475, 0.9987, 0.3682], ["Ga", 0.0009, 0.7548, 0.3679], ["In", 0.2516, 0.5016, 0.3704], ["Ga", 0.5032, 0.2569, 0.3672], ["In", 0.7532, 0.0038, 0.3686], ["Ga", 0.4964, 0.7473, 0.3656], ["In", 0.7531, 0.5048, 0.3691], ["As", 0.1151, 0.125, 0.3213], ["As", 0.385, 0.375, 0.3213], ["As", 0.1151, 0.625, 0.3213], ["As", 0.385, 0.875, 0.3213], ["As", 0.6151, 0.125, 0.3213], ["As", 0.885, 0.375, 0.3213], ["As", 0.6151, 0.625, 0.3213], ["As", 0.885, 0.875, 0.3213], ["Ga", 0.0, 0.0, 0.2754], ["In", 0.25, 0.25, 0.2754], ["Ga", 0.0, 0.5, 0.2754], ["In", 0.25, 0.75, 0.2754], ["Ga", 0.5, 0.0, 0.2754], ["In", 0.75, 0.25, 0.2754], ["Ga", 0.5, 0.5, 0.2754], ["In", 0.75, 0.75, 0.2754], ["As", 0.1151, 0.375, 0.2295], ["As", 0.385, 0.125, 0.2295], ["As", 0.1151, 0.875, 0.2295], ["As", 0.385, 0.625, 0.2295], ["As", 0.6151, 0.375, 0.2295], ["As", 0.885, 0.125, 0.2295], ["As", 0.6151, 0.875, 0.2295], ["As", 0.885, 0.625, 0.2295], ["Ga", 0.0, 0.25, 0.1836], ["In", 0.25, 0.0, 0.1836], ["Ga", 0.0, 0.75, 0.1836], ["In", 0.25, 0.5, 0.1836], ["Ga", 0.5, 0.25, 0.1836], ["In", 0.75, 0.0, 0.1836], ["Ga", 0.5, 0.75, 0.1836], ["In", 0.75, 0.5, 0.1836], ["As", 0.1151, 0.125, 0.1377], ["As", 0.385, 0.375, 0.1377], ["As", 0.1151, 0.625, 0.1377], ["As", 0.385, 0.875, 0.1377], ["As", 0.6151, 0.125, 0.1377], ["As", 0.885, 0.375, 0.1377], ["As", 0.6151, 0.625, 0.1377], ["As", 0.885, 0.875, 0.1377], ["Ga", 0.9976, 0.997, 0.0912], ["In", 0.2512, 0.2468, 0.0932], ["Ga", 0.0025, 0.4929, 0.09], ["In", 0.26, 0.7345, 0.0914], ["Ga", 0.5091, 0.9932, 0.094], ["In", 0.761, 0.2411, 0.0892], ["Ga", 0.5089, 0.4994, 0.0908], ["In", 0.7463, 0.7517, 0.0873], ["As", 0.1194, 0.3592, 0.0433], ["As", 0.3835, 0.1096, 0.0524], ["As", 0.1083, 0.8573, 0.053], ["As", 0.3926, 0.6087, 0.0418], ["As", 0.6264, 0.3721, 0.0439], ["As", 0.8828, 0.1107, 0.0365], ["As", 0.618, 0.8929, 0.0407], ["As", 0.8797, 0.6049, 0.0415], ["Ga", 0.0451, 0.2007, 0.9996], ["In", 0.2535, 0.9712, 0.0112], ["Ga", 0.0335, 0.7061, 0.0069], ["In", 0.2719, 0.4562, 0.9961], ["Ga", 0.4963, 0.2389, 0.0112], ["In", 0.7283, 0.043, 0.9769], ["Ga", 0.4656, 0.7798, 0.0054], ["In", 0.76, 0.4738, 0.9877], ["Y", 0.4615, 0.7168, 0.8308], ["O", 0.0934, 0.9295, 0.7764], ["O", 0.5872, 0.8077, 0.8754], ["Y", 0.4945, 0.9353, 0.7134], ["Y", 0.137, 0.3708, 0.7318], ["Y", 0.3053, 0.3203, 0.5729], ["O", 0.9796, 0.5341, 0.8746], ["Y", 0.6936, 0.5069, 0.7857], ["Hf", 0.6746, 0.7971, 0.7632], ["O", 0.6869, 0.3429, 0.5206], ["Y", 0.4425, 0.021, 0.8125], ["Y", 0.1039, 0.6058, 0.8225], ["O", 0.8173, 0.6958, 0.5136], ["O", 0.1125, 0.9605, 0.8933], ["Y", 0.976, 0.1444, 0.8231], ["O", 0.5055, 0.2754, 0.5714], ["Y", 0.5196, 0.2692, 0.5055], ["O", 0.1627, 0.6214, 0.9994], ["Hf", 0.7769, 0.2665, 0.8874], ["O", 0.4605, 0.5246, 0.8395], ["Y", 0.0491, 0.8935, 0.6246], ["O", 0.446, 0.9579, 0.5739], ["Hf", 0.9229, 0.8885, 0.7903], ["Y", 0.242, 0.7898, 0.7308], ["O", 0.1653, 0.8488, 0.5239], ["Y", 0.4556, 0.5821, 0.5507], ["Hf", 0.8071, 0.3842, 0.6977], ["O", 0.3369, 0.9485, 0.7541], ["O", 0.3298, 0.6842, 0.5201], ["O", 0.6662, 0.9418, 0.6333], ["O", 0.381, 0.3332, 0.8799], ["Y", 0.5366, 0.3564, 0.8381], ["Y", 0.7952, 0.0817, 0.6168], ["O", 0.3697, 0.8791, 0.8514], ["O", 0.3252, 0.0723, 0.9213], ["Hf", 0.6804, 0.7553, 0.9222], ["O", 0.5949, 0.6085, 0.4915], ["O", 0.0959, 0.1774, 0.6541], ["Hf", 0.2451, 0.0988, 0.6563], ["Y", 0.5101, 0.1133, 0.6105], ["O", 0.7435, 0.921, 0.8021], ["O", 0.3995, 0.3155, 0.9749], ["O", 0.7564, 0.9029, 0.9325], ["O", 0.2155, 0.7361, 0.6162], ["O", 0.8555, 0.1678, 0.5116], ["O", 0.7543, 0.7148, 0.6188], ["Hf", 0.2058, 0.5745, 0.6438], ["O", 0.8328, 0.3959, 0.9292], ["O", 0.1527, 0.6512, 0.6967], ["Y", 0.1927, 0.8723, 0.835], ["O", 0.4329, 0.4365, 0.502], ["O", 0.5007, 0.7234, 0.6014], ["O", 0.3853, 0.7886, 0.6897], ["O", 0.0638, 0.6278, 0.4967], ["Y", 0.7211, 0.9931, 0.8677], ["O", 0.5216, 0.8561, 0.78], ["Y", 0.6147, 0.8611, 0.5758], ["Y", 0.2138, 0.6987, 0.9402], ["O", 0.5426, 0.7806, 0.9561], ["Hf", 0.1602, 0.1013, 0.9188], ["O", 0.888, 0.2448, 0.5966], ["Y", 0.4398, 0.9026, 0.9122], ["Y", 0.2793, 1.0, 0.5386], ["O", 0.7173, 0.5901, 0.9407], ["O", 0.8554, 0.7768, 0.7465], ["O", 0.2554, 0.0748, 0.8135], ["O", 0.31, 0.5148, 0.5915], ["O", 0.5786, 0.3774, 0.7691], ["O", 0.0761, 0.5482, 0.6067], ["Hf", 0.9893, 0.1686, 0.551], ["O", 0.1977, 0.4526, 0.849], ["O", 0.5358, 0.0414, 0.8782], ["O", 0.4387, 0.2154, 0.8111], ["O", 0.887, 0.9476, 0.485], ["O", 0.905, 0.9929, 0.6629], ["O", 0.9672, 0.0217, 0.5781], ["Y", 0.6862, 0.3488, 0.595], ["O", 0.9507, 0.7495, 0.6617], ["O", 0.7841, 0.1242, 0.9176], ["O", 0.1375, 0.0768, 0.9817], ["O", 0.9106, 0.5157, 0.6652], ["O", 0.2285, 0.4909, 0.9333], ["O", 0.2934, 0.3513, 0.766], ["Hf", 0.819, 0.5394, 0.8893], ["O", 0.5481, 0.0984, 0.7548], ["O", 0.8986, 0.0528, 0.764], ["O", 0.686, 0.0503, 0.5621], ["O", 0.0619, 0.5188, 0.763], ["Hf", 0.3326, 0.4998, 0.8825], ["O", 0.5754, 0.1405, 0.9739], ["O", 0.0861, 0.194, 0.7635], ["O", 0.8227, 0.497, 0.7411], ["O", 0.6618, 0.1984, 0.6337], ["Y", 0.9645, 0.6252, 0.7179], ["O", 0.0265, 0.7593, 0.9531], ["Y", 0.7529, 0.528, 0.5269], ["O", 0.0591, 0.2449, 0.9447], ["O", 0.7497, 0.1542, 0.8264], ["Y", 0.4469, 0.2617, 0.7452], ["O", 0.9187, 0.9724, 0.8478], ["Y", 0.9677, 0.132, 0.7047], ["Y", 0.971, 0.7948, 0.5112], ["Hf", 0.2038, 0.0561, 0.7529], ["Hf", 0.9103, 0.63, 0.6139], ["O", 0.5963, 0.1006, 0.4787], ["Y", 0.0601, 0.374, 0.8966], ["Y", 0.9757, 0.8151, 0.8922], ["O", 0.8441, 0.4956, 0.5841], ["O", 0.646, 0.7318, 0.7038], ["Y", 0.784, 0.8445, 0.6748], ["O", 0.115, 0.2802, 0.5689], ["Y", 0.2654, 0.2684, 0.8261], ["O", 0.2511, 0.7201, 0.7955], ["O", 0.3345, 0.8442, 0.9736], ["O", 0.6115, 0.2881, 0.8931], ["O", 0.157, 0.9747, 0.6959], ["O", 0.6826, 0.4381, 0.6605], ["Y", 0.4665, 0.1998, 0.9213], ["O", 0.9939, 0.7533, 0.5775], ["O", 0.1822, 0.4177, 0.6669], ["Y", 0.6182, 0.6154, 0.6424], ["O", 0.0951, 0.1081, 0.4963], ["O", 0.3236, 0.1947, 0.5193], ["O", 0.9253, 0.292, 0.8571], ["O", 0.6099, 0.5191, 0.5814], ["O", 0.9953, 0.7618, 0.8208], ["O", 0.3735, 0.9387, 0.4832], ["O", 0.2171, 0.9781, 0.608], ["O", 0.1297, 0.2076, 0.8683], ["O", 0.1418, 0.7307, 0.8783], ["O", 0.8133, 0.7093, 0.8825], ["O", 0.6686, 0.8766, 0.5107], ["O", 0.3371, 0.2004, 0.6195], ["O", 0.883, 0.4425, 0.4857], ["O", 0.7787, 0.2179, 0.7239], ["Y", 0.3633, 0.8456, 0.6252], ["Hf", 0.7232, 0.0919, 0.7626], ["Y", 0.0284, 0.3549, 0.6274], ["O", 0.3645, 0.6652, 0.8959], ["Y", 0.1708, 0.6639, 0.5531], ["O", 0.2942, 0.1627, 0.7144], ["O", 0.9647, 0.3174, 0.6931], ["O", 0.4136, 0.0129, 0.6592], ["Hf", 0.7361, 0.0315, 0.505], ["O", 0.6331, 0.6682, 0.7994], ["O", 0.7296, 0.4478, 0.8485], ["O", 0.6924, 0.9526, 0.7242]]}, "definitions": "The barrier for holes is the channel's valence edge less the insulator's, and that for electrons is the insulator's conduction edge less the channel's. By our own rule, the glass's valence edge passes over one filled level for every 20 anions, which in oxides usually puts it 0.2 to 0.7 eV under the highest, and with nitrogen can put it further. Its conduction edge passes over up to as many empty levels that are spread over fewer than ten atoms.", "run_times": ["r²SCAN and HSE06 on the channel's crystal in our DFT code (8 atoms): 279 s on 16 vCPUs (AMD EPYC).", "melt, quench and vibrations of the glass with PET-MAD, 6 runs (98 atoms): 1,055 to 2,148 s each on 4 vCPUs (AMD EPYC, Intel Xeon).", "r²SCAN relaxation of the glass in our DFT code, 6 runs (98 atoms): 150 to 453 s each on 16 vCPUs (AMD EPYC, Intel Xeon).", "levels of the glass in our DFT code, once with HSE06 and twice with dielectric-dependent PBE0, 6 runs (98 atoms): 297 to 705 s each on 16 vCPUs (AMD EPYC, Intel Xeon).", "melt and quench of the insulator on the channel with PET-MAD, 10 runs (235 atoms): 661 to 1,618 s each on 16 vCPUs (AMD EPYC, Intel Xeon).", "r²SCAN relaxation of the stack in our DFT code, 10 runs (235 atoms): 363 to 950 s each on 16 vCPUs (AMD EPYC, Intel Xeon)."]}